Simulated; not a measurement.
{"formula": "TiO2", "space_group": "P2_1/c", "property": "point defect", "of": {"defect": "interstitial Li"}, "method": {"name": "HSE06 supercell at one k-point, with the atoms held where r²SCAN left them after a search in PBEsol, and corrected for its size", "program": "VASP 6.6.1, with our DFT code for the band gap and the permittivities, and pydefect 0.10.1 for the correction"}, "notes": ["Charges from +1 to −1 were calculated, in a supercell of 96 atoms whose images lie 10.1 Å apart. There, at one mean-value k-point, away from Γ, VASP relaxed eight defect structures with PBEsol, and then, with r²SCAN, the best at each charge that the defect held. A relaxation stops, often at its first step in the second functional, once it is predicted to gain under 4 meV more in the first or 8 meV in the second, and that gain is counted. One that runs out of steps may have up to 50 meV left. The size correction (after Kumagai and Oba) uses a static permittivity of 21 to 30 by axis.", "Only its likeliest places were calculated, so a lower one may have been missed. Only the nearest neighbours are listed, so longer bonds may be left out.", "In such a compound of Ti, HSE06's gap may be too wide as well as too narrow, and the levels' depths err with it.", "The remaining notes are on the crystal's structure and ground state.", "The gap in r²SCAN is typically 20 to 30% too narrow, by our tests."], "caution": "Some of these results are doubtful; see the notes after them.", "structure": {"cell": {"a": 4.804, "b": 4.866, "c": 5.04, "beta": 99.87}, "sites": [["Ti", "4e", 0.223, 0.0545, 0.2855], ["O", "4e", 0.0537, 0.742, 0.5366], ["O", "4e", 0.4365, 0.1777, 0.6477]], "relaxed_in": "r²SCAN", "starting_structure": "a calculated one from the Materials Project"}, "values": {"host_band_gap_eV": 3.84, "stable_charges": [1, 0], "further_charges_may_be_stable": true, "transition_levels": [{"charges": "+1/0", "above_valence_band_eV": 3.37, "below_conduction_band_eV": 0.47}]}, "ground_state": {"method": "r²SCAN", "program": "our DFT code", "energy_above_hull_meV_per_atom": 41, "magnetic_order": "none"}, "notes_on_the_results": {"notes": ["VASP then ran HSE06 on two of the defect's structures and on the perfect cell, with the atoms held. Those are the states that were stable in r²SCAN or might become so, and the hybrid hasn't tested any other charge. The valence-band top is the perfect cell's highest level, moved by r²SCAN's step from its k-point to the true top, and the gap of 3.8 eV is HSE06's by our DFT code.", "As the Fermi level rises through the gap, the defect's charge goes from +1 to 0. (+1/0) lies 3.37 eV above the valence-band top and 0.47 eV below the conduction-band bottom. No negative state was found to be stable in the gap (but no starting structure put a second electron into the first one's distortion).", "Counting from the valence-band top, the study from r²SCAN's energies, in the same gap, has (+1/0) at 3.53 eV. That study's energy at a charge of 0 isn't plain r²SCAN's, whose self-interaction tends to spread a carrier. The trapped electron's energy is taken from its orbital, as calculated in the same structure without that carrier. Not all of that study's levels are settled.", "At a charge of +1, it has 5 O at 1.77 to 2.01 Å. At a charge of 0, with one unpaired electron and 67% of the atoms' spin on one Ti, it has 5 O at 1.79 to 2.01 Å.", "At a charge of 0, HSE06 leaves a force of 0.8 eV/Å, net of any in the perfect cell, on an atom, so that state might gain up to some tenths of an eV by relaxing. With self-interaction taken out, the study in r²SCAN traps an electron 0.31 eV from the conduction-band bottom, at a charge of 0. Methods can differ by half an eV or more on such a carrier, even on one structure.", "The remaining notes are on the crystal's structure and ground state.", "The crystal lies 41 meV per atom above another structure of this formula, a measured one (COD 7206075) in space group I4_1/amd.", "Another structure of this formula, a measured one (COD 9001681) in space group P4_2/mnm, lies 27 meV per atom below the crystal."], "on_the_method": {"known_error": "This sort of defect wasn't checked systematically, but donors' levels deeper than 0.1 eV were 0.3 eV from measured ones on average, and anion vacancies' 0.5 eV."}}, "run_times": {"this_property": ["Our DFT code, r²SCAN single point (12 atoms, 90 k-points): 7 s on 4 vCPUs (AMD EPYC).", "Our DFT code, HSE06 single point with band energies (12 atoms, 90 k-points, bands at 5 k-points): 59 s on 16 vCPUs (AMD EPYC).", "Our DFT code, r²SCAN single point with band energies (12 atoms, 160 k-points, bands at 4 k-points): 10 s on 4 vCPUs (AMD EPYC).", "Our DFT code, r²SCAN DFPT Γ-point phonons, permittivity and Born charges with their ground state (12 atoms, 126 k-points, further k-points of its own for the field's response): 22 s on 16 vCPUs (AMD EPYC).", "pydefect, finite-size charge corrections, 17 runs: 2 to 5 s each on 4 vCPUs (AMD EPYC), summing to 45 s.", "Its runs, timed or not, include those on the perfect crystal, and the semilocal search for the defect's structures."]}}